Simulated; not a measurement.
{"formula": "BaCoZnP", "space_group": "P4/nmm", "property": "optical response and colour of a metal", "method": {"name": "r²SCAN+rVV10", "program": "dft", "known_error": "In our tests on 21 metals, its reflectance near 633 nm missed the measured one by 4 percentage points in the median, but by 19 to 28 in copper, TiN and AuAl₂, and in an earlier test by 38 in VN."}, "notes": ["The spectrum is that of independent particles, without local fields or spin–orbit coupling. The free electrons' damping isn't calculated, but taken as 0.1 eV. The transitions between bands are smeared by 0.1 eV, and their lifetimes, which would smooth peaks and dips, are left out.", "A reflectance is a flat surface's at normal incidence, and the colour is that of its mirror reflection in daylight. They and ε are means over polarisations. The film is free-standing and has that mean ε, and the sunlight is AM1.5G. The sphere is far smaller than the wavelength, and a value for a range is a mean over photon energy. The dip is the lowest clear local minimum from 390 to 750 nm, and its place is only rough.", "These are the figures of the magnetic order that is given, and can change much with that order. The plasma energy and colour can be far off if the moments are false.", "The lowest plasmon is taken as the first energy at which ε₁ rises through zero with an ε₂ under 2, or under 5 if that zero is sharp. The strongest peak of energy loss can lie far higher. Over 8 eV ε₁ often grazes zero, so the plasmon can be many eV wide, and another zero could have counted. Its energy hasn't been tested against measurement.", "The remaining notes are on the crystal's structure and ground state.", "r²SCAN puts the magnetic metals Cr, Fe and Co too low in energy beside many of their compounds, so one that has been made can seem unstable, most of all where that element is among its competing phases.", "r²SCAN+rVV10 can give a metal moments that are too large, or that the real one lacks, and can choose the wrong order."], "caution": "The crystal's structure or ground state is in some doubt; see the notes after the results.", "structure": {"origin_choice": 2, "cell": {"a": 3.781, "c": 11.997}, "sites": [["Ba", "2c", 0.25, 0.25, 0.2416], ["Co", "2a", 0.75, 0.25, 0], ["Zn", "2b", 0.75, 0.25, 0.5], ["P", "2c", 0.25, 0.25, 0.9061]], "relaxed_in": "r²SCAN+rVV10", "starting_structure": "a calculated one from the Alexandria database"}, "values": {"unscreened_plasma_energy_of_free_electrons_eV": 4.63, "least_unscreened_plasma_energy_over_polarisations_eV": 2.01, "polarisation_of_plasmon_and_onset": "across c", "lowest_plasmon_eV": 10.62, "interband_onset_eV": null, "reflectance_percent": {"450 nm": 50, "550 nm": 48, "633 nm": 59, "650 nm": 60}, "permittivity_at_633_nm": {"ε1": -5.9, "ε2": 8.9}, "dip_in_reflectance": {"wavelength_nm": 520, "reflectance_percent": 45}, "interband_ε2": {"0.5 eV": 39, "0.75 eV": 39, "1 eV": 30, "1.25 eV": 21, "1.5 eV": 14, "2 eV": 8.3, "3 eV": 6.0, "5 eV": 5.1}, "plasmonic_quality_−ε1/ε2_at_633_nm": 0.66, "colour_CIELAB": {"L*": 76, "a*": 8, "b*": 1, "C*": 8}, "sunlight_absorbed_by_an_opaque_piece_percent": 40, "daylight_through_a_10_nm_film_percent": 44, "width_of_hyperbolic_range_eV": 0.0, "absorption_of_a_small_sphere_in_water_um2_per_um3": {"400 to 700 nm": 25, "700 to 1350 nm": 6.0}, "mean_interband_ε2_from_800_to_2500_nm": 28}, "ground_state": {"method": "r²SCAN+rVV10", "program": "dft", "energy_above_hull_meV_per_atom": 142, "magnetic_order": "ferromagnetic", "kind_of_order_is_decided_in_this_method": false}, "notes_on_the_results": {"notes": ["The free electrons' plasma energy is 4.63 eV (5.5 across c and 2.0 along c). The plasmon is given for light polarised across c, where the crystal conducts best. That polarisation's ε₁ first rises through zero at 4.35 eV, but with an ε₂ of 4.1 that is too damped to count as a plasmon. With such a loss a zero counts only if its width is under a fifth of its energy, and this one's width is 3.07 eV. The lowest zero that is sharp, or has little loss, is the plasmon at 10.62 eV.", "Up to 8 eV, the mean ε₂ of the transitions between bands has a local peak of 6.0 at 4.7 eV. For light polarised across c, the ε₂ of the transitions between bands is already over 1 at 0.3 eV, the lowest energy that is looked at, so no onset is given. A clear window, in which it stays under 1 just above the plasmon, is looked for only where the plasmon lies under 5 eV.", "At 633 nm, by axis, ε is −11 + 8.9i across c and 3.4 + 9.1i along c. Depending on the polarisation, it reflects 71% across c and 35% along c, a contrast of 35 points by the unrounded values.", "Between 0.5 and 5 eV, a small sphere of it in water absorbs with its most prominent peak at 3.92 eV, where its cross-section for each volume is 66 μm² per μm³ and ε is −1.5 + 4.0i for the polarisation that absorbs most. The sphere's plasmon needs ε₁ near −3.5 and a small ε₂.", "From 0.61 eV to 4.35 eV, ε₁ is negative for one polarisation and positive for another, and that is the widest of several such stretches. But to count as hyperbolic it has to be larger in size than ε₂ in both, and no such range is 0.05 eV wide. Within that stretch it comes nearest at 2.76 eV, where ε is −6.4 + 8.2i across c and 4.1 + 6.7i along c.", "The remaining notes are on the crystal's structure and ground state.", "The magnetic order is undecided, since the lowest states are too close to rank with confidence."]}, "run_times": {"this_property": ["r²SCAN+rVV10 single point with independent-particle optics (8 atoms, 676 k-points, 338-point k-mesh for the optics, 118 bands, k·p interpolation between the k-points, spin-polarised): 78 s on 16 vCPUs (AMD EPYC)."]}}